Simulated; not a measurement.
{"title": "F₂ breaking its F–F bond, on a free monolayer of WS₂", "sort": "an etchant's dissociation", "process": "chemical etching, by neutral molecules or atoms in a vacuum, with no ions, light or solvent", "equation": "the surface + F₂(g) → 2 F (together on 1 S)", "notation": "A star marks an atom that is bound to the rest of the solid, a dot a dangling bond, and (g) one molecule or atom in the gas.", "surface": "a free monolayer of WS₂.", "molecules": ["F₂, fluorine"], "series": [{"series": "A molecule breaks one of its bonds on a bare surface (the surface: a free monolayer of WS₂)", "what_changes": "the etchant", "here": "F₂"}, {"series": "A molecule breaks one of its bonds on a bare surface (the etchant: F₂)", "what_changes": "the surface and its site", "here": "a free monolayer of WS₂"}], "method": {"slab": "The sheet has the bulk crystal's lattice, and one atom is held so that it can't drift. For this record DFT relaxed all but the 1 held atoms of the slab's 48 (W₁₆S₃₂), in a periodic cell of 12.68 by 12.68 Å at 120° (1.39 nm²) that is 20 Å high. The cell's sides and the held atoms' places were set beforehand, with our DFT code, another plane-wave PAW code.", "dft": "Plane-wave PAW DFT in VASP 6.6.1, with a cutoff of 500 eV, a 2×2 mesh of k-points shifted from Γ by 0.5 and 0.5 of a step, Gaussian smearing of 0.01 eV and a dipole correction. Each gas is one molecule in a box, at the same cutoff. The PAW datasets are VASP's F_GW_new, S_h and W_sv_GW, whose projectors are applied in real space on slabs. Structures were converged on r²SCAN+rVV10's own forces, to 0.03 eV/Å unless a doubt says otherwise, by our optimiser, in which a learned potential only chooses the next point. Each energy is then a single point from a fresh start, with its total moment held at a whole number. Where a closed shell on a slab had orbitals that polarise easily, or a narrow gap, a start with opposed moments was tried too, and a triplet if that won, if the gap was narrow or, in r²SCAN+rVV10, if one atom had filled and empty levels close together. A molecule with a small gap was tried at other total moments. Other methods began from r²SCAN+rVV10's moments, and on a slab kept an open shell's total. The lowest state is given, and that search can miss a lower one. The values in HSE06-D3(BJ), rev-vdW-DF2 and RPBE are such single points on r²SCAN+rVV10's structures, and not those methods' own minima or saddles. RPBE has no dispersion term, so can put a state that dispersion binds, as it does a large adsorbed molecule, far too high. Short launches in RPBE start each run, seed its spins, and print the charges of r²SCAN+rVV10's orbitals, which they then hold still. Their energies and forces, of which VASP can warn, aren't used. HSE06's exact exchange is on VASP's coarser grid (PRECFOCK = Fast), which by an estimate puts about 1% of such cases off by 0.02 to 0.05 eV, or over 10% of a small value.", "search": "Paths were searched with the potential PET-MAD (PET-MAD-S 1.6, learned from r²SCAN without spin), with D3(BJ) added. From 2 choices of reacting atoms it relaxed 80 poses with the bonds half made, tried to climb from 16 of them to saddles, and drove the bonds from 10 other starts, and found 9 paths, repeats included. The choices were of these sorts: with only F drawn to S; with F drawn to S and F to S. One of the lowest paths was then tried in DFT. A lower path, or another reaction altogether, may exist. Any barrier between the gas and the path's start wasn't searched for in DFT. Beside those counts, a second search from 31 new starts, with another learned potential, offered DFT two further paths. The lowest product was also sought by a second search, from new starts.", "zero_point_terms": "They are harmonic, from the vibrations of 6 atoms at and around the reacting bonds, with all the others held. DFT's are from central differences of 0.03 Å, which soften the turning of an X–H, so that a free H₂'s or HF's reads up to about 200i cm⁻¹. "}, "known_errors": ["This sort of step hasn't been checked against measurements. Where 17 saddles from the same search were set against experiments, mostly for small molecules on silicon and metals, r²SCAN+rVV10's energy from the gas was off by 0.38 eV on average (70% of their mean size), and too low in 16. These checks, and any counts of repeated searches, are from calculations in our DFT code, another code. The quickest 26 of 28 steps that were searched afresh in both codes had the same sort of outcome, though in one a search found only a part of the path. Their r²SCAN+rVV10 barriers and other energies differed by a mean 0.018 eV (under 2%), and by at most 0.05 eV but for two reaction energies (0.13 and 0.28 eV), whose searches probably found different products. The other 2 weren't compared.", "In a random 44 steps with a whole barrier, a harder search from another seed moved that by a mean 0.04 eV (3%), and lowered no highest saddle by over 0.05 eV, but in two it found only a barrier 0.3 or 0.5 eV (5 or 48%) higher. Of eight with a partial or stray path, it lowered one by 1.05 eV (75% of those barriers' mean). Of 11 with no barrier, it gave a saddle in one. ", "Energies are electronic ones, extrapolated to no smearing, with no zero-point, thermal or entropy terms and no spin–orbit coupling. They hold for this slab and coverage, and the slab's size wasn't varied for this case."], "reacting_bonds": {"mechanism_searched": "One F–F bond parts. The halves were drawn towards open atoms of the surface, but are free to end anywhere, or to part further.", "site_and_mechanism": "with only F drawn to S", "bonds_to_break": ["F49–F50"], "pairs_that_the_search_drew_together": ["S33–F49"]}, "outcome": "No barrier was found along this path. DFT followed it downhill to the reacted state. It starts 0.09 eV below the reactants apart, with the gas's nearest atom 3.3 Å from one of the surface's.", "values": [{"quantity": "barrier from the path's start to its end", "definition": "No saddle was found, in r²SCAN+rVV10. The other methods didn't test that.", "eV": {"r²SCAN+rVV10": 0.0}}, {"quantity": "reaction energy", "definition": "The energy of the path's end less that of the reactants apart. It's negative where the step releases energy. The product is the minimum in which this path ends, and may not be the lowest.", "eV": {"r²SCAN+rVV10": -1.76, "HSE06-D3(BJ)": -1.52, "rev-vdW-DF2": -1.68, "RPBE": -0.99}, "agreement": "The slab's 3 methods with dispersion agree on the sign, and span 0.24 eV, or 14% of r²SCAN+rVV10's value. RPBE, without dispersion, has the same sign as r²SCAN+rVV10.", "zero_point_term_to_add_eV": {"r²SCAN+rVV10": 0.05}}], "notes": ["DFT's first path had no barrier, and ended on the surface, before anything left, at -1.76 eV from the reactants apart in r²SCAN+rVV10. It then tried the proposed paths whose products the potential put lower. That gave a path whose saddles and end reach -1.76 eV, and whose end, which may be no minimum or may have reacted further, lies at -1.76 eV. It was less sound or not clearly better, so this record gives the first. The first's end lies at -1.76 eV."], "states": {"about": "All of these are r²SCAN+rVV10's, unless a key names another method. An atom's number is its place in the cell, and a bonded neighbour is any atom within about 1.3 times the sum of the covalent radii, which at a saddle can be a mere contact. Energies count from the surface before the step, with any arriving gas far away. A slab's gap and edges are those of the whole thin slab at its k-points, surface states and underside included, so they aren't the material's own. Those points omit Γ, so they can overstate even the slab's gap, and serve only to compare states. Where a molecule has no bound empty level, its LUMO is a state of its box. The dipole is the whole cell's, and is positive where its positive end is on top. Bader's charges are from VASP's smooth valence density, in basins that critic2 found, and in tests lay up to 0.23 e from those of our DFT code (about 6% of Si's, and 10% of H's). ", "in_order": [{"state": "the surface before the step", "is": "a minimum", "bonded_neighbours_Å": {"S33": "W21 2.41, W20 2.41, W17 2.41"}, "bader_charges_e": {"S33": -0.71}, "gap_eV": {"r²SCAN+rVV10": 2.11, "HSE06-D3(BJ)": 2.49}, "band_edges_from_the_vacuum_eV": {"r²SCAN+rVV10": {"highest_filled": -6.01, "lowest_empty": -3.9}, "HSE06-D3(BJ)": {"highest_filled": -6.18, "lowest_empty": -3.69}}, "dipole_e_Å": 0.0}, {"state": "the arriving gas", "is": "a molecule of F₂", "lengths_Å": {"F49–F50": 1.4}, "bonded_neighbours_Å": {"F49": "F50 1.40", "F50": "F49 1.40"}, "bader_charges_e": {"F49": 0.0, "F50": 0.0}, "homo_lumo_gap_eV": {"r²SCAN+rVV10": 4.66, "HSE06-D3(BJ)": 7.13}}, {"state": "the path's start", "is": "no minimum, but the point from which DFT's free relaxation began, as the potential's search placed it", "energy_eV": -0.09, "lengths_Å": {"F49–F50": 1.41, "S33–F49": 3.3}}, {"state": "the path's end", "is": "a minimum", "energy_eV": -1.76, "lengths_Å": {"F49–F50": 2.14, "S33–F49": 1.68}, "bonded_neighbours_Å": {"S33": "F49 1.68, F50 1.75, W21 2.40, W20 2.40, W17 2.47", "F49": "S33 1.68", "F50": "S33 1.75"}, "bader_charges_e": {"S33": 0.38, "F49": -0.61, "F50": -0.61, "sum over the atoms from the gas": -1.21}, "gap_eV": {"r²SCAN+rVV10": 1.69, "HSE06-D3(BJ)": 2.16}, "dipole_e_Å": -0.21, "other_bonds_since_the_reactants": "S33–F50 formed"}]}, "structures": {"about": "Positions in Å of the reacting groups and the atoms that hold them, with the vacuum along +z. The minima and saddles are r²SCAN+rVV10's. The slab is periodic in its plane, so two bonded atoms may be printed a cell apart.", "the path's start": "W17 0.00 1.83 7.57; W20 1.58 -0.91 7.57; W21 3.17 1.83 7.57; S33 1.58 0.92 9.13; F49 1.18 1.01 12.41; F50 1.02 1.05 13.81", "the path's end": "W17 -0.04 1.85 7.48; W20 1.58 -0.93 7.53; W21 3.19 1.84 7.53; S33 1.59 0.91 9.07; F49 0.75 1.40 10.44; F50 2.60 0.33 10.38"}, "run_times": ["search for the step's paths with the learned potential PET-MAD and D3(BJ) (50 atoms): 677 s on 16 vCPUs (AMD EPYC).", "starts for a second search with the learned potential PET-MAD and D3(BJ) (50 atoms): 121 s on 8 vCPUs (AMD EPYC).", "searches for saddles and their ends with a learned potential, and not DFT (50 atoms): 29 s on one shared H100.", "single points on a second search's paths with the learned potential PET-MAD and D3(BJ) (50 atoms): 22 s on 4 vCPUs (AMD EPYC).", "r²SCAN+rVV10 relaxation in VASP, with the learned potential PET-MAD choosing the steps, 8 runs (48 to 50 atoms): 432 to 12,915 s each on 32 vCPUs (AMD EPYC, Intel Xeon).", "r²SCAN+rVV10 single point in VASP, after a rough start in RPBE, 16 runs (48 to 50 atoms): 819 to 3,205 s each on 32 vCPUs (AMD EPYC, Intel Xeon).", "r²SCAN+rVV10 relaxation of a molecule in VASP, with the learned potential PET-MAD choosing the steps (2 atoms): 123 s on 8 vCPUs (AMD EPYC).", "r²SCAN+rVV10 single point of a molecule in VASP, after a rough start in RPBE (2 atoms): 95 s on 8 vCPUs (AMD EPYC).", "r²SCAN+rVV10 search for saddles and their ends in VASP, with the learned potential PET-MAD choosing the steps, 4 runs (50 atoms): 4,375 to 16,216 s each on 32 vCPUs (AMD EPYC).", "search for the lowest product with the learned potential PET-MAD and D3(BJ) (50 atoms): 68 s on 16 vCPUs (Intel Xeon).", "first guesses at the step's saddles with the learned potential PET-MAD and D3(BJ) (50 atoms): 127 s on 16 vCPUs (Intel Xeon).", "relaxations with a learned potential, and not DFT (50 atoms): 24 s on one shared H100.", "checks of the proposed structures with the learned potential PET-MAD and D3(BJ) (50 atoms): 17 s on 8 vCPUs (AMD EPYC).", "rev-vdW-DF2 single point in VASP, after a rough start in RPBE, 4 runs (48 to 50 atoms): 653 to 1,136 s each on 16 vCPUs (AMD EPYC, Intel Xeon).", "RPBE single point in VASP, after a rough start in RPBE, 4 runs (48 to 50 atoms): 452 to 694 s each on 16 vCPUs (AMD EPYC, Intel Xeon).", "HSE06-D3(BJ) single point in VASP, after a rough start in RPBE, 4 runs (48 to 50 atoms): 4,831 to 32,621 s each on 32 vCPUs (AMD EPYC, Intel Xeon).", "rev-vdW-DF2 single point of a molecule in VASP, after a rough start in RPBE (2 atoms): 82 s on 8 vCPUs (AMD EPYC).", "RPBE single point of a molecule in VASP, after a rough start in RPBE (2 atoms): 48 s on 8 vCPUs (AMD EPYC).", "HSE06-D3(BJ) single point of a molecule in VASP, after a rough start in RPBE (2 atoms): 30 s on 8 vCPUs (AMD EPYC).", "r²SCAN+rVV10 force constants by finite differences in VASP, 4 runs (48 to 50 atoms): 2,545 to 5,464 s each on 32 vCPUs (AMD EPYC).", "r²SCAN+rVV10 force constants by finite differences in VASP (2 atoms): 323 s on 8 vCPUs (AMD EPYC)."]}